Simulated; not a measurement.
{"formula": "Mg4In5Sn", "space_group": "P4/mmm", "property": "Mössbauer parameters", "of": {"nucleus": "119Sn"}, "method": {"name": "r²SCAN", "program": "dft", "known_error": "In our tests its isomer shifts missed 27 measured ones by 0.12 mm/s on average, and its splittings were typically a quarter off, and too large for tin(II)."}, "notes": ["The parameters are for atoms at rest. Velocities are for the γ ray of 23.87 keV. The splitting has the sign of eQVzz, for the excited level's tabulated quadrupole moment Q of −132 mb (Stone, IAEA, INDC(NDS)-0833, 2021).", "The isomer shift is against CaSnO₃ or SnO₂, from the density at the nucleus by a straight line that is fitted to the measured shifts of 27 sites. How well it ranks similar crystals hasn't been tested.", "Spin–orbit coupling is left out, which can move the gradients at and beside In and Sn. In our tests it moved some heavy elements' by next to nothing, and Bi's in Bi₂Se₃ by over half."], "caution": "The crystal's structure or ground state is in some doubt; see the notes after the results.", "structure": {"cell": {"a": 3.239, "c": 22.449}, "sites": [["Mg", "2g", 0, 0, 0.0971], ["Mg", "2g", 0, 0, 0.2904], ["In", "1c", 0.5, 0.5, 0], ["In", "2h", 0.5, 0.5, 0.1939], ["In", "2h", 0.5, 0.5, 0.388], ["Sn", "1b", 0, 0, 0.5]], "relaxed_in": "r²SCAN", "starting_structure": "a calculated one from the Alexandria database"}, "values": {"sites": {"Sn": {"isomer_shift_mm_per_s": 2.93, "quadrupole_splitting_mm_per_s": -0.23, "Vzz_1e21_V_per_m2": 2.73, "asymmetry": 0, "Vzz_axis": "along c"}}}, "ground_state": {"method": "r²SCAN", "program": "dft", "energy_above_hull_meV_per_atom": 70, "magnetic_order": "none"}, "notes_on_the_results": {"notes": ["At Sn, a coarser mesh of k-points changes the quadrupole splitting by 0.03 mm/s.", "By Löwdin's projections, Sn's valence shell holds 1.65 s and 2.22 p electrons, of which the p orbital along the axis of Vzz holds 0.71 electrons, and the two across it 0.75 each on average. These counts move charge from anions to cations, so they compare only between sites with like neighbours, and to about 0.03 electron. In our tests an imbalance of under 0.2 electron followed the gradient poorly. In a few test crystals an s electron was worth about +3.6 mm/s of shift, and a p electron −0.4.", "The remaining notes are on the crystal's structure and ground state.", "The crystal's relaxation moved far from the starting structure."]}, "run_times": {"this_property": ["r²SCAN single point with electric field gradients (10 atoms, 1,764 k-points): 17 s on 16 vCPUs (AMD EPYC).", "r²SCAN single point with electric field gradients (10 atoms, 784 k-points): 36 s on 4 vCPUs (AMD EPYC).", "r²SCAN single point (10 atoms, 484 k-points): 25 s on 4 vCPUs (AMD EPYC).", "Together these used 8.6 vCPU-minutes."]}}